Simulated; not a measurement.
{"formula": "RuIrGa2", "space_group": "Fm-3m", "property": "plasma frequency and Fermi velocity", "method": {"name": "r²SCAN", "program": "The DFT code and BoltzTraP2 26.3.1", "known_error": "In our tests on 28 metals, its plasma frequencies missed the measured ones by 13% in the median and were mostly too high, most of all in the magnets Fe and FeSn, at 1.7 and 2.6 times the measured."}, "notes": ["BoltzTraP2 interpolated the bands from 145 irreducible k-points. The sums over the Fermi surface are at 300 K, without spin–orbit coupling. The plasma frequency is Drude's, unscreened. All electrons are taken to have one mean free path λ, which isn't calculated. Correlations that make electrons heavier are left out."], "values": {"plasma_frequency_eV": 6.75, "rms_fermi_velocity_1e5_m_per_s": 10.1, "resistivity_times_mean_free_path_1e-16_ohm_m2": 10.9}, "structure": {"cell": {"a": 6.013}, "sites": [["Ru", "4a", 0, 0, 0], ["Ir", "4b", 0.5, 0.5, 0.5], ["Ga", "8c", 0.25, 0.25, 0.25]], "relaxed_in": "r²SCAN", "starting_structure": "a calculated one from the Open Quantum Materials Database"}, "ground_state": {"method": "r²SCAN", "program": "dft", "energy_above_hull_meV_per_atom": 0, "magnetic_order": "none"}, "notes_on_the_results": {"notes": ["On their own k-mesh, these sums have 0.23 states per eV and atom at the Fermi level."]}, "run_times": {"this_property": ["r²SCAN single point with band energies, 3 runs (4 atoms, 9×9×9 k-mesh): from 6 s (bands at 56 k-points) to 11 s (bands at 320 k-points) on 4 vCPUs (AMD EPYC), summing to 26 s.", "BoltzTraP2, band interpolation and Boltzmann transport, 2 runs (4 atoms, 6 bands): 12 s (56 irreducible k-points) and 13 s (145 irreducible k-points) on 4 vCPUs (Intel Xeon).", "Together these used 3.4 vCPU-minutes."]}}